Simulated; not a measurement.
{"fragment": "CH3CHOH", "formula": "C2H5O", "covered_by": "PF3*, 4 in the cell, or 3.6 a nm²", "face": "Mo(110)", "about": "Part of a network of reactions for the thermal atomic layer deposition of Mo on itself. The slab was cut from the crystal at rev-vdW-DF2's lattice (a = 3.149 Å), and is 6.7 Å thick, with its lowest 50% of atoms held. In rev-vdW-DF2's tests of this slab with Cl, CO and an adatom, a finer k-mesh than the energies' moved an energy of adsorption by up to 0.03 eV (1.5%), a wider cell (where the site was the same) by 0.02 eV (0.8%), and more held layers by 0.02 eV (0.9%), where the percentages are of those energies' mean size. ", "method": "Plane-wave PAW DFT in our DFT code. rev-vdW-DF2 made the structures and vibrations, from starts that learned potentials proposed, and r²SCAN+rVV10, optB88-vdW and RPBE are single points on those structures. optB88-vdW is close kin to rev-vdW-DF2, so their agreement shows little. RPBE has no dispersion, so it binds large fragments too weakly, to the slab and to each other. A star marks what is adsorbed. Energies are electronic, with no zero-point energy unless they say so. PET-MAD ran with D3 dispersion. The slab is Mo64, with its lowest 32 atoms held, in a cell of 1.12 nm² by 25 Å, with a dipole correction. Its k-mesh is 2×2 shifted for structures and 3×3 for energies, which are extrapolated from a Gaussian smearing of 0.2 eV. Each energy had a search for lower electronic states. rev-vdW-DF2's also tested for a magnet, and the other methods have spin only where it found one. In a bond or a structure the slab's atoms are marked (s) and the layer's (l), and z is from the slab's highest atom under the layer alone. Atoms count as bonded within 1.22 times the sum of their covalent radii plus 0.1 Å, and hollows of different stacking aren't told apart. Wavenumbers are with the slab held still, so by the reduced mass the stretch of a bond to one of its atoms is too low, by up to about half where that atom is much the lighter. The layer is held still too, so the stretch of a heavy atom's bond to one of its light atoms can be several times too low. The layer's copies are spectators, and whatever the equation names is added to them. Every structure has that same count, which stay whole on the slab but are arranged anew, and its energy is taken against the layer alone, as its own search arranged it, which needn't be the lowest way. What is added can squeeze the spectators into the rest of a small cell, which can cost more than on a wide face at this coverage. Only a metal atom that is added, bare or in a complex, may bond to spectators, and not if one of its ligands is their like. Any other bond to one counts as another species, and so as another step. Whether such a layer would form, or last at a process's temperature, isn't tested here.", "the_layer_alone_in_rev-vdW-DF2": {"copies_by_their_bonds": {"P to 2 Mo": 4}}, "known_errors": ["Against 9 binding energies of H, O and small molecules on Ru, Rh and Ir, derived from measurements, the mean absolute error was 0.33 eV (29% of the mean size) in rev-vdW-DF2, 0.49 (43%) in r²SCAN+rVV10, 0.33 (29%) in optB88-vdW and 0.29 (25%) in RPBE. In rev-vdW-DF2, all of them were too strong. RPBE's error is mostly that of NH₃ and two alkanes, which it binds too weakly or not at all. In rev-vdW-DF2, 7 differences between them of over 0.2 eV (0.61 on average) were 25% off, and 100% had the right sign. So rev-vdW-DF2 missed our pass mark (0.2 eV and 25%, with differences under 50% off and 85% right in sign). Trends between faces are barely tested. No measured case had a halogen, a precursor or a large ligand, or was on Mo or a compound.", "That check is of clean faces. Among spectators only two values were checked, water's binding among O on Ru and CO's barrier to burning among O on Rh (with 0.44 of a layer, against the measured 0.5), and the mean absolute error was 0.18 eV (20% of the mean size) in rev-vdW-DF2, 0.33 (37%) in r²SCAN+rVV10, 0.18 (21%) in optB88-vdW and 0.27 (30%) in RPBE. These are too few for a pass.", "A lower arrangement may exist. A fragment that is no step's reactant has seldom had such a start.", "Of 161 random states and tops on covered faces, a search twice as long from another seed found one lower by over 0.1 eV for 29 (18%), by 1.12 eV at most, and only a higher one for 25. It found one for 1 of the 2 that had none.", "In 14 random cases with no spin in the narrower cells, VASP's r²SCAN+rVV10 gave the saddles' heights over their two ends within 0.008 eV of this program's on average (1.0% of their mean size), and 0.04 eV at worst."], "search": "The learned potential PET-MAD relaxed 72 starts, and then 32 changes to the lowest. Some were set aside, as it broke up (1 start). Another learned potential relaxed the lowest again. DFT relaxed 5 of the proposed structures.", "reaction": "2 CH4(g) + H2O(g) → CH3CHOH* + 2.5 H2(g)", "its_energy_eV": {"covered": {"rev-vdW-DF2": 0.74, "r²SCAN+rVV10": 0.76, "optB88-vdW": 0.75, "RPBE": 2.3, "range": "1.56 eV, 137% of their mean size (0.02 eV without RPBE)", "signs": "agree"}, "clean": {"rev-vdW-DF2": 0.98, "r²SCAN+rVV10": 1.03, "optB88-vdW": 0.97, "RPBE": 2.14}}, "rise_from_the_clean_face_eV": {"rev-vdW-DF2": -0.24, "r²SCAN+rVV10": -0.27, "optB88-vdW": -0.22, "RPBE": 0.16, "range": "0.43 eV, 193% of their mean size (0.05 eV without RPBE)", "signs": "differ, but only by RPBE's"}, "in_rev-vdW-DF2": {"bonded": "C to 1 Mo; H to 1 Mo; C to 3 Mo; O to 1 Mo", "bonded_on_the_clean_face": "C to 2 Mo; H to 1 Mo; O to 1 Mo", "bonds_to_the_slab_Å": {"C1–Mo(s)": [2.56], "H2–Mo(s)": [2.08], "C5–Mo(s)": [2.27, 2.52, 2.67], "O7–Mo(s)": [2.21]}, "own_bonds_Å": {"C1–H2": 1.16, "C1–H3": 1.1, "C1–H4": 1.1, "C1–C5": 1.5, "C5–H6": 1.12, "C5–O7": 1.48, "O7–H8": 0.98}, "bader_charge_e": -0.34, "bader_charges_e": {"C1": -0.04, "H2": -0.05, "H3": 0.08, "H4": 0.07, "C5": 0.02, "H6": 0.03, "O7": -1.07, "H8": 0.61}, "work_function_eV": {"the_layer_alone": 5.43, "with_it": 5.07}, "wavenumbers_cm-1": "125 157 178 231 277 333 397 473 591 748 914 1001 1013 1104 1157 1257 1306 1374 1506 2350 2774 2975 3053 3492", "to_the_nearest_spectators_Å": ["H8–F(l) 1.90", "H6–F(l) 2.51", "H2–P(l) 3.01"], "structure_Å": "C1 0.00 0.00 2.66; H2 -0.65 0.70 2.01; H3 0.49 0.70 3.35; H4 -0.72 -0.64 3.18; C5 1.02 -0.80 1.88; H6 1.02 -1.87 2.19; O7 2.37 -0.27 2.14; H8 2.94 -0.96 2.54; Mo(s) -0.07 0.11 0.10; Mo(s) 2.65 0.13 -0.01; Mo(s) 0.81 -2.40 -0.05; F(l) 3.62 -2.74 2.54; F(l) -0.53 -3.59 3.16; P(l) -3.62 0.16 2.17"}, "run_times": ["a search for a fragment's layers with the learned potential PET-MAD (100 atoms): 1,724 s on 16 vCPUs (AMD EPYC).", "anneals by molecular dynamics, and relaxations with a learned potential, and not DFT (80 atoms): 136 s on one shared H100.", "relaxations with a learned potential, and not DFT, 2 runs (80 to 88 atoms): 1 to 2 s each on one shared H100.", "rev-vdW-DF2 relaxation of a slab in our DFT code, 9 runs (80 to 88 atoms): 126 to 272 s each on 16 vCPUs (AMD EPYC, Intel Xeon).", "rev-vdW-DF2 single point on a slab in our DFT code, with a search for lower electronic states, 5 runs (80 to 88 atoms): 33 to 977 s each on 16 vCPUs (AMD EPYC, Intel Xeon).", "a search for a fragment's poses with the learned potential PET-MAD (72 atoms): 450 s on 16 vCPUs (AMD EPYC).", "a search for a fragment's poses among spectators with the learned potential PET-MAD (88 atoms): 438 s on 16 vCPUs (AMD EPYC).", "r²SCAN+rVV10 single point on a slab in our DFT code, with a search for lower electronic states, 2 runs (80 to 88 atoms): 241 to 263 s each on 16 vCPUs (AMD EPYC, Intel Xeon).", "optB88-vdW single point on a slab in our DFT code, with a search for lower electronic states, 2 runs (80 to 88 atoms): 75 to 172 s each on 16 vCPUs (AMD EPYC, Intel Xeon).", "RPBE single point on a slab in our DFT code, with a search for lower electronic states, 2 runs (80 to 88 atoms): 50 to 65 s each on 16 vCPUs (AMD EPYC).", "rev-vdW-DF2 force constants of an adsorbate by finite differences in our DFT code, 2 runs (88 atoms): 533 to 567 s each on 16 vCPUs (AMD EPYC)."]}